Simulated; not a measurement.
{"material": "amorphous Ti₀.₇Ca₀.₃O₁.₇ on 4H-SiC", "family": "amorphous insulators on GaN and silicon carbide", "design": {"channel": "4H-SiC", "host": "Ti", "guest": "Ca", "share": 0.3, "nitrogen": 0}, "what": "one periodic stack of amorphous Ti₀.₇Ca₀.₃O₁.₇ and 4H-SiC(0001), with two interfaces", "formula": "Ca11Ti26C120H24O75Si120", "method": "Quenched from the melt with the learned potential PET-MAD, and partly relaxed in r²SCAN with the channel's inner planes held. The barriers use this stack's line-up, HSE06 edges for the channel, and dielectric-dependent PBE0 edges for the vibrating glass. The channel is two mirrored halves, whose backs are capped with hydrogen and face each other across a gap.", "check_against_measurements": {"summary": "Barriers for holes were compared with 18 photoemission values from three groups, mostly of simple oxides on GaN. A change of insulator within one group's values was 0.63 eV off, against 1.03 eV for predicting no change, but among the metal oxides alone it was hardly better than predicting no change. Barriers for electrons failed the same check (1.6 eV off, no better than no change), and oxynitrides, the interface's own dipole and the other properties are unchecked.", "properties": {"barrier for holes": {"bar": "missed, with an error in a change of 0.63 eV, where 0.5 was allowed and predicting no change gives 1.03", "least_change_taken_as_resolved": "0.65 eV"}}, "failed": {"barrier for electrons": "an error in a change of 1.63 eV, against a bar of 0.50 and 1.60 for predicting no change"}}, "known_limit": "Against 12 measured cases on GaN and SiC, ten of this method's conduction edges were within about 0.8 eV, as often high as low. MgO's was about 3 eV too low, and that of an oxide of Al and Ti 1.5 eV too high. So a change in the barrier for electrons between insulators was no better than predicting none.", "caveats": ["By our own rule, a cell is partly crystallised if its cations' strongest Bragg peak is over half a perfect crystal's. Glassy ones have 0.15 to 0.4 of it, and some lie between.", "The hybrid's gaps of these glasses can miss those of real films by about 2 eV either way. Silica's is 9.9 eV against a measured 8.9 (Afanas'ev and Stesmans, 2000), and MgO's barriers on GaN are 2.3 eV for holes and 0.1 for electrons, against a measured 1.2 and 2.8 (Supardan and colleagues, 2019)."], "quench_ps": 14.1, "partly_crystallised": false, "strongest_bragg_peak_of_the_cations": 0.25, "barriers_ev": {"electrons": 0.017, "holes": 1.949}, "r2scan_gap_at_one_k_point_ev": 1.901, "largest_force_left_ev_angstrom": 0.101, "structure_from_learned_potential": {"lattice_angstrom": [[9.228, 5.328, 0.0], [-9.228, 5.328, 0.0], [0.0, 0.0, 44.855]], "sites_fractional": [["Si", 0.9939, 0.4972, 0.6113], ["Si", 0.1652, 0.8319, 0.6092], ["Si", 0.9964, 0.0033, 0.6114], ["Si", 0.1609, 0.3362, 0.6126], ["Si", 0.3312, 0.67, 0.6115], ["Si", 0.332, 0.1709, 0.6114], ["Si", 0.5006, 0.5054, 0.6117], ["Si", 0.6669, 0.8351, 0.6099], ["Si", 0.4964, 0.0004, 0.6109], ["Si", 0.6664, 0.3391, 0.6109], ["Si", 0.833, 0.6678, 0.6106], ["Si", 0.8311, 0.1667, 0.6104], ["C", 0.1632, 0.6639, 0.5967], ["C", 0.3314, 0.0026, 0.5968], ["C", 0.1647, 0.1703, 0.598], ["C", 0.3312, 0.5018, 0.5983], ["C", 0.4987, 0.8347, 0.597], ["C", 0.4986, 0.3369, 0.5974], ["C", 0.6668, 0.6682, 0.5965], ["C", 0.8315, 0.0016, 0.596], ["C", 0.6637, 0.1684, 0.5979], ["C", 0.8329, 0.5026, 0.5962], ["C", 0.9993, 0.8363, 0.5973], ["C", 0.9967, 0.3337, 0.5967], ["Si", 0.1658, 0.6655, 0.5548], ["Si", 0.3332, 0.0008, 0.5548], ["Si", 0.1662, 0.1675, 0.5554], ["Si", 0.3328, 0.5001, 0.5555], ["Si", 0.4997, 0.8335, 0.5549], ["Si", 0.4997, 0.3342, 0.5551], ["Si", 0.6666, 0.6666, 0.5547], ["Si", 0.8332, 0.0003, 0.5545], ["Si", 0.6661, 0.1669, 0.5552], ["Si", 0.8335, 0.5005, 0.5546], ["Si", 0.9996, 0.8339, 0.5549], ["Si", 0.9997, 0.3334, 0.5549], ["C", 0.1667, 0.5, 0.5409], ["C", 0.3333, 0.8333, 0.5409], ["C", 0.1667, 1.0, 0.5409], ["C", 0.3333, 0.3333, 0.5409], ["C", 0.5, 0.6667, 0.5409], ["C", 0.5, 0.1667, 0.5409], ["C", 0.6667, 0.5, 0.5409], ["C", 0.8333, 0.8333, 0.5409], ["C", 0.6667, 1.0, 0.5409], ["C", 0.8333, 0.3333, 0.5409], ["C", 0.0, 0.6667, 0.5409], ["C", 0.0, 0.1667, 0.5409], ["Si", 0.1667, 0.5, 0.4987], ["Si", 0.3333, 0.8333, 0.4987], ["Si", 0.1667, 1.0, 0.4987], ["Si", 0.3333, 0.3333, 0.4987], ["Si", 0.5, 0.6667, 0.4987], ["Si", 0.5, 0.1667, 0.4987], ["Si", 0.6667, 0.5, 0.4987], ["Si", 0.8333, 0.8333, 0.4987], ["Si", 0.6667, 1.0, 0.4987], ["Si", 0.8333, 0.3333, 0.4987], ["Si", 0.0, 0.6667, 0.4987], ["Si", 0.0, 0.1667, 0.4987], ["C", 0.1667, 0.6667, 0.4846], ["C", 0.3333, 0.0, 0.4846], ["C", 0.1667, 0.1667, 0.4846], ["C", 0.3333, 0.5, 0.4846], ["C", 0.5, 0.8333, 0.4846], ["C", 0.5, 0.3333, 0.4846], ["C", 0.6667, 0.6667, 0.4846], ["C", 0.8333, 0.0, 0.4846], ["C", 0.6667, 0.1667, 0.4846], ["C", 0.8333, 0.5, 0.4846], ["C", 0.0, 0.8333, 0.4846], ["C", 0.0, 0.3333, 0.4846], ["Si", 0.1667, 0.6667, 0.4425], ["Si", 0.3333, 0.0, 0.4425], ["Si", 0.1667, 0.1667, 0.4425], ["Si", 0.3333, 0.5, 0.4425], ["Si", 0.5, 0.8333, 0.4425], ["Si", 0.5, 0.3333, 0.4425], ["Si", 0.6667, 0.6667, 0.4425], ["Si", 0.8333, 0.0, 0.4425], ["Si", 0.6667, 0.1667, 0.4425], ["Si", 0.8333, 0.5, 0.4425], ["Si", 0.0, 0.8333, 0.4425], ["Si", 0.0, 0.3333, 0.4425], ["C", 1.0, 0.5, 0.4286], ["C", 0.1667, 0.8333, 0.4286], ["C", 0.0, 0.0, 0.4286], ["C", 0.1667, 0.3333, 0.4286], ["C", 0.3333, 0.6667, 0.4286], ["C", 0.3333, 0.1667, 0.4286], ["C", 0.5, 0.5, 0.4286], ["C", 0.6667, 0.8333, 0.4286], ["C", 0.5, 1.0, 0.4286], ["C", 0.6667, 0.3333, 0.4286], ["C", 0.8333, 0.6667, 0.4286], ["C", 0.8333, 0.1667, 0.4286], ["Si", 1.0, 0.5, 0.3864], ["Si", 0.1667, 0.8333, 0.3864], ["Si", 0.0, 0.0, 0.3864], ["Si", 0.1667, 0.3333, 0.3864], ["Si", 0.3333, 0.6667, 0.3864], ["Si", 0.3333, 0.1667, 0.3864], ["Si", 0.5, 0.5, 0.3864], ["Si", 0.6667, 0.8333, 0.3864], ["Si", 0.5, 1.0, 0.3864], ["Si", 0.6667, 0.3333, 0.3864], ["Si", 0.8333, 0.6667, 0.3864], ["Si", 0.8333, 0.1667, 0.3864], ["C", 0.1667, 0.6667, 0.3724], ["C", 0.3333, 0.0, 0.3724], ["C", 0.1667, 0.1667, 0.3724], ["C", 0.3333, 0.5, 0.3724], ["C", 0.5, 0.8333, 0.3724], ["C", 0.5, 0.3333, 0.3724], ["C", 0.6667, 0.6667, 0.3724], ["C", 0.8333, 0.0, 0.3724], ["C", 0.6667, 0.1667, 0.3724], ["C", 0.8333, 0.5, 0.3724], ["C", 0.0, 0.8333, 0.3724], ["C", 0.0, 0.3333, 0.3724], ["H", 0.1667, 0.6667, 0.3485], ["H", 0.3333, 0.0, 0.3485], ["H", 0.1667, 0.1667, 0.3485], ["H", 0.3333, 0.5, 0.3485], ["H", 0.5, 0.8333, 0.3485], ["H", 0.5, 0.3333, 0.3485], ["H", 0.6667, 0.6667, 0.3485], ["H", 0.8333, 0.0, 0.3485], ["H", 0.6667, 0.1667, 0.3485], ["H", 0.8333, 0.5, 0.3485], ["H", 0.0, 0.8333, 0.3485], ["H", 0.0, 0.3333, 0.3485], ["Si", 0.001, 0.5021, 0.998], ["Si", 0.1689, 0.8364, 0.9993], ["Si", 0.0026, 0.0051, 0.9986], ["Si", 0.1659, 0.3363, 0.0096], ["Si", 0.3326, 0.6732, 0.9993], ["Si", 0.3412, 0.1693, 0.9998], ["Si", 0.5003, 0.5031, 0.9989], ["Si", 0.6655, 0.8343, 0.9988], ["Si", 0.4994, 0.0004, 0.0004], ["Si", 0.6667, 0.3343, 0.9994], ["Si", 0.8367, 0.6728, 0.9978], ["Si", 0.8283, 0.16, 0.9985], ["C", 0.1654, 0.6675, 0.0137], ["C", 0.3342, 0.0015, 0.0146], ["C", 0.1715, 0.1708, 0.014], ["C", 0.334, 0.5053, 0.0138], ["C", 0.4998, 0.8345, 0.0144], ["C", 0.5022, 0.3381, 0.0141], ["C", 0.6667, 0.6679, 0.0131], ["C", 0.8339, 0.9992, 0.0138], ["C", 0.6668, 0.1677, 0.0139], ["C", 0.8347, 0.5025, 0.0125], ["C", 0.0026, 0.838, 0.0133], ["C", 0.9957, 0.3319, 0.0133], ["Si", 0.1662, 0.6673, 0.0557], ["Si", 0.3336, 0.0001, 0.0562], ["Si", 0.1675, 0.1661, 0.0569], ["Si", 0.3348, 0.5021, 0.0569], ["Si", 0.5001, 0.8339, 0.056], ["Si", 0.5011, 0.3345, 0.0559], ["Si", 0.6673, 0.667, 0.0553], ["Si", 0.8327, 0.999, 0.0556], ["Si", 0.6664, 0.1665, 0.0558], ["Si", 0.8337, 0.501, 0.0552], ["Si", 0.9999, 0.8337, 0.0554], ["Si", 0.9978, 0.3329, 0.0566], ["C", 0.1667, 0.5, 0.07], ["C", 0.3333, 0.8333, 0.07], ["C", 0.1667, 1.0, 0.07], ["C", 0.3333, 0.3333, 0.07], ["C", 0.5, 0.6667, 0.07], ["C", 0.5, 0.1667, 0.07], ["C", 0.6667, 0.5, 0.07], ["C", 0.8333, 0.8333, 0.07], ["C", 0.6667, 1.0, 0.07], ["C", 0.8333, 0.3333, 0.07], ["C", 0.0, 0.6667, 0.07], ["C", 0.0, 0.1667, 0.07], ["Si", 0.1667, 0.5, 0.1123], ["Si", 0.3333, 0.8333, 0.1123], ["Si", 0.1667, 1.0, 0.1123], ["Si", 0.3333, 0.3333, 0.1123], ["Si", 0.5, 0.6667, 0.1123], ["Si", 0.5, 0.1667, 0.1123], ["Si", 0.6667, 0.5, 0.1123], ["Si", 0.8333, 0.8333, 0.1123], ["Si", 0.6667, 1.0, 0.1123], ["Si", 0.8333, 0.3333, 0.1123], ["Si", 0.0, 0.6667, 0.1123], ["Si", 0.0, 0.1667, 0.1123], ["C", 0.1667, 0.6667, 0.1263], ["C", 0.3333, 0.0, 0.1263], ["C", 0.1667, 0.1667, 0.1263], ["C", 0.3333, 0.5, 0.1263], ["C", 0.5, 0.8333, 0.1263], ["C", 0.5, 0.3333, 0.1263], ["C", 0.6667, 0.6667, 0.1263], ["C", 0.8333, 0.0, 0.1263], ["C", 0.6667, 0.1667, 0.1263], ["C", 0.8333, 0.5, 0.1263], ["C", 0.0, 0.8333, 0.1263], ["C", 0.0, 0.3333, 0.1263], ["Si", 0.1667, 0.6667, 0.1684], ["Si", 0.3333, 0.0, 0.1684], ["Si", 0.1667, 0.1667, 0.1684], ["Si", 0.3333, 0.5, 0.1684], ["Si", 0.5, 0.8333, 0.1684], ["Si", 0.5, 0.3333, 0.1684], ["Si", 0.6667, 0.6667, 0.1684], ["Si", 0.8333, 0.0, 0.1684], ["Si", 0.6667, 0.1667, 0.1684], ["Si", 0.8333, 0.5, 0.1684], ["Si", 0.0, 0.8333, 0.1684], ["Si", 0.0, 0.3333, 0.1684], ["C", 1.0, 0.5, 0.1823], ["C", 0.1667, 0.8333, 0.1823], ["C", 0.0, 0.0, 0.1823], ["C", 0.1667, 0.3333, 0.1823], ["C", 0.3333, 0.6667, 0.1823], ["C", 0.3333, 0.1667, 0.1823], ["C", 0.5, 0.5, 0.1823], ["C", 0.6667, 0.8333, 0.1823], ["C", 0.5, 1.0, 0.1823], ["C", 0.6667, 0.3333, 0.1823], ["C", 0.8333, 0.6667, 0.1823], ["C", 0.8333, 0.1667, 0.1823], ["Si", 1.0, 0.5, 0.2245], ["Si", 0.1667, 0.8333, 0.2245], ["Si", 0.0, 0.0, 0.2245], ["Si", 0.1667, 0.3333, 0.2245], ["Si", 0.3333, 0.6667, 0.2245], ["Si", 0.3333, 0.1667, 0.2245], ["Si", 0.5, 0.5, 0.2245], ["Si", 0.6667, 0.8333, 0.2245], ["Si", 0.5, 1.0, 0.2245], ["Si", 0.6667, 0.3333, 0.2245], ["Si", 0.8333, 0.6667, 0.2245], ["Si", 0.8333, 0.1667, 0.2245], ["C", 0.1667, 0.6667, 0.2386], ["C", 0.3333, 0.0, 0.2386], ["C", 0.1667, 0.1667, 0.2386], ["C", 0.3333, 0.5, 0.2386], ["C", 0.5, 0.8333, 0.2386], ["C", 0.5, 0.3333, 0.2386], ["C", 0.6667, 0.6667, 0.2386], ["C", 0.8333, 0.0, 0.2386], ["C", 0.6667, 0.1667, 0.2386], ["C", 0.8333, 0.5, 0.2386], ["C", 0.0, 0.8333, 0.2386], ["C", 0.0, 0.3333, 0.2386], ["H", 0.1667, 0.6667, 0.2624], ["H", 0.3333, 0.0, 0.2624], ["H", 0.1667, 0.1667, 0.2624], ["H", 0.3333, 0.5, 0.2624], ["H", 0.5, 0.8333, 0.2624], ["H", 0.5, 0.3333, 0.2624], ["H", 0.6667, 0.6667, 0.2624], ["H", 0.8333, 0.0, 0.2624], ["H", 0.6667, 0.1667, 0.2624], ["H", 0.8333, 0.5, 0.2624], ["H", 0.0, 0.8333, 0.2624], ["H", 0.0, 0.3333, 0.2624], ["O", 0.3294, 0.6866, 0.6481], ["Ti", 0.0717, 0.974, 0.8403], ["O", 0.4752, 0.9838, 0.6474], ["Ti", 0.085, 0.5254, 0.8017], ["O", 0.8213, 0.8444, 0.6923], ["Ti", 0.3573, 0.1652, 0.6877], ["O", 0.4845, 0.8237, 0.9176], ["O", 0.1431, 0.9444, 0.8054], ["O", 0.651, 0.3227, 0.9631], ["O", 0.594, 0.6428, 0.9071], ["O", 0.3637, 0.2886, 0.8586], ["O", 0.1469, 0.3489, 0.6489], ["Ti", 0.2179, 0.2305, 0.7482], ["O", 0.8967, 0.8058, 0.7745], ["O", 0.3358, 0.1825, 0.6478], ["O", 0.795, 0.0356, 0.7939], ["Ti", 0.8339, 0.3929, 0.762], ["Ti", 0.6654, 0.6763, 0.6735], ["O", 0.6276, 0.2577, 0.7517], ["O", 0.2871, 0.2734, 0.7095], ["O", 0.18, 0.8367, 0.9632], ["O", 0.2662, 0.972, 0.6916], ["O", 0.0288, 0.0328, 0.9634], ["O", 0.7848, 0.5244, 0.7676], ["O", 0.953, 0.1599, 0.696], ["Ti", 0.6453, 0.0173, 0.8187], ["O", 0.1774, 0.7044, 0.9114], ["O", 0.0585, 0.6509, 0.8209], ["Ca", 0.1698, 0.3389, 0.8744], ["O", 0.3356, 0.6806, 0.9632], ["O", 0.511, 0.5291, 0.6481], ["O", 0.8189, 0.3357, 0.6953], ["O", 0.2952, 0.1155, 0.758], ["O", 0.3241, 0.7529, 0.7063], ["Ti", 0.3272, 0.8465, 0.6695], ["Ca", 0.674, 0.5105, 0.9308], ["O", 0.6852, 0.4412, 0.8464], ["O", 0.8997, 0.8264, 0.8489], ["O", 0.8336, 0.6645, 0.6474], ["Ti", 0.1258, 0.6483, 0.7241], ["O", 0.0453, 0.5222, 0.7573], ["Ca", 0.6895, 0.8165, 0.8727], ["Ti", 0.0204, 0.5171, 0.9206], ["O", 0.0499, 0.225, 0.7778], ["O", 0.2975, 0.4781, 0.9166], ["O", 0.972, 0.4784, 0.6479], ["O", 0.498, 0.2799, 0.9088], ["Ti", 0.6526, 0.1505, 0.7162], ["O", 0.0006, 0.3735, 0.8975], ["Ti", 0.5442, 0.8438, 0.7271], ["Ti", 0.4709, 0.1418, 0.7741], ["Ti", 0.0796, 0.9128, 0.7658], ["O", 0.993, 0.6366, 0.6986], ["O", 0.0406, 0.0454, 0.7417], ["Ti", 0.8099, 0.4827, 0.6748], ["O", 0.008, 0.4885, 0.9624], ["O", 0.8439, 0.6843, 0.962], ["O", 0.6784, 0.8357, 0.6463], ["Ca", 0.7759, 0.3158, 0.8781], ["O", 0.8664, 0.5221, 0.9082], ["O", 0.3519, 0.1744, 0.964], ["O", 0.1151, 0.465, 0.7021], ["O", 0.4823, 0.5051, 0.9627], ["Ca", 0.2219, 0.2684, 0.9446], ["O", 0.5339, 0.2055, 0.6975], ["O", 0.3251, 0.4061, 0.7673], ["O", 0.5484, 0.8644, 0.8408], ["O", 0.0948, 0.3972, 0.8298], ["O", 0.5051, 0.702, 0.7583], ["Ti", 0.4552, 0.6307, 0.9312], ["O", 0.6782, 0.3622, 0.6467], ["Ti", 0.9606, 0.2139, 0.8156], ["O", 0.818, 0.1418, 0.9629], ["O", 0.6542, 0.8359, 0.9628], ["Ca", 0.2958, 0.8392, 0.83], ["Ca", 0.0182, 0.8673, 0.933], ["O", 0.837, 0.1603, 0.6468], ["Ti", 0.4108, 0.5769, 0.7873], ["O", 0.4872, 0.271, 0.8009], ["Ca", 0.7199, 0.6765, 0.7413], ["Ti", 0.9913, 0.3335, 0.6769], ["Ti", 0.6935, 0.9961, 0.9346], ["Ca", 0.327, 0.5091, 0.6821], ["O", 0.289, 0.6399, 0.8005], ["O", 0.1398, 0.8029, 0.7461], ["O", 0.7041, 0.5476, 0.6961], ["Ti", 0.3222, 0.1397, 0.8878], ["O", 0.7843, 0.1607, 0.8416], ["O", 0.0415, 0.1313, 0.8393], ["O", 0.5443, 0.6847, 0.7007], ["O", 0.732, 0.9087, 0.7403], ["O", 0.494, 0.9993, 0.9638], ["O", 0.17, 0.8192, 0.6456], ["Ca", 0.8388, 0.6389, 0.8144], ["Ti", 0.5205, 0.1655, 0.9366], ["O", 0.6508, 0.9947, 0.695], ["O", 0.3493, 0.0062, 0.9159], ["Ti", 0.3248, 0.8322, 0.9336], ["O", 0.8807, 0.3567, 0.7982], ["O", 0.1716, 0.1403, 0.9031], ["Ti", 0.88, 0.0783, 0.7549], ["O", 0.5141, 0.9895, 0.7411], ["O", 0.2263, 0.9794, 0.8616], ["O", 0.8227, 0.2044, 0.7427], ["O", 0.4857, 0.0214, 0.8023], ["Ca", 0.0252, 0.8519, 0.6785], ["O", 0.7999, 0.9764, 0.9089], ["Ti", 0.8284, 0.0065, 0.6739], ["O", 0.6519, 0.1394, 0.9157], ["O", 0.983, 0.0027, 0.6477], ["O", 0.5309, 0.5603, 0.8155], ["Ti", 0.5139, 0.3901, 0.8323]]}, "structure_after_r2scan": {"lattice_angstrom": [[9.228, 5.328, 0.0], [-9.228, 5.328, 0.0], [0.0, 0.0, 44.855]], "sites_fractional": [["Si", 0.9937, 0.4942, 0.6113], ["Si", 0.1659, 0.8297, 0.6092], ["Si", 0.9971, 0.0003, 0.6112], ["Si", 0.1616, 0.3339, 0.6122], ["Si", 0.3313, 0.6675, 0.6111], ["Si", 0.3324, 0.168, 0.6113], ["Si", 0.5008, 0.5029, 0.6116], ["Si", 0.6672, 0.8323, 0.61], ["Si", 0.4965, 0.9975, 0.611], ["Si", 0.6661, 0.3359, 0.6109], ["Si", 0.8332, 0.6648, 0.6106], ["Si", 0.8314, 0.1638, 0.6105], ["C", 0.1629, 0.6617, 0.5967], ["C", 0.3318, 0.0003, 0.5969], ["C", 0.1651, 0.1679, 0.5981], ["C", 0.3316, 0.4997, 0.5983], ["C", 0.4994, 0.8327, 0.5971], ["C", 0.4986, 0.3345, 0.5975], ["C", 0.6671, 0.666, 0.5966], ["C", 0.8318, 0.999, 0.5961], ["C", 0.664, 0.1659, 0.5981], ["C", 0.8326, 0.4998, 0.5963], ["C", 0.9997, 0.8336, 0.5974], ["C", 0.9969, 0.3313, 0.5967], ["Si", 0.1656, 0.6649, 0.5548], ["Si", 0.3332, 0.0004, 0.5548], ["Si", 0.1663, 0.1671, 0.5554], ["Si", 0.3328, 0.4997, 0.5554], ["Si", 0.4999, 0.8332, 0.5549], ["Si", 0.4997, 0.3338, 0.5552], ["Si", 0.6667, 0.6662, 0.5547], ["Si", 0.8332, 0.9999, 0.5546], ["Si", 0.666, 0.1664, 0.5553], ["Si", 0.8334, 0.5, 0.5547], ["Si", 0.9998, 0.8334, 0.555], ["Si", 0.9996, 0.333, 0.5549], ["C", 0.1667, 0.5, 0.5409], ["C", 0.3333, 0.8333, 0.5409], ["C", 0.1667, 1.0, 0.5409], ["C", 0.3333, 0.3333, 0.5409], ["C", 0.5, 0.6667, 0.5409], ["C", 0.5, 0.1667, 0.5409], ["C", 0.6667, 0.5, 0.5409], ["C", 0.8333, 0.8333, 0.5409], ["C", 0.6667, 1.0, 0.5409], ["C", 0.8333, 0.3333, 0.5409], ["C", 0.0, 0.6667, 0.5409], ["C", 0.0, 0.1667, 0.5409], ["Si", 0.1667, 0.5, 0.4987], ["Si", 0.3333, 0.8333, 0.4987], ["Si", 0.1667, 1.0, 0.4987], ["Si", 0.3333, 0.3333, 0.4987], ["Si", 0.5, 0.6667, 0.4987], ["Si", 0.5, 0.1667, 0.4987], ["Si", 0.6667, 0.5, 0.4987], ["Si", 0.8333, 0.8333, 0.4987], ["Si", 0.6667, 1.0, 0.4987], ["Si", 0.8333, 0.3333, 0.4987], ["Si", 0.0, 0.6667, 0.4987], ["Si", 0.0, 0.1667, 0.4987], ["C", 0.1667, 0.6667, 0.4846], ["C", 0.3333, 0.0, 0.4846], ["C", 0.1667, 0.1667, 0.4846], ["C", 0.3333, 0.5, 0.4846], ["C", 0.5, 0.8333, 0.4846], ["C", 0.5, 0.3333, 0.4846], ["C", 0.6667, 0.6667, 0.4846], ["C", 0.8333, 0.0, 0.4846], ["C", 0.6667, 0.1667, 0.4846], ["C", 0.8333, 0.5, 0.4846], ["C", 0.0, 0.8333, 0.4846], ["C", 0.0, 0.3333, 0.4846], ["Si", 0.1667, 0.6667, 0.4425], ["Si", 0.3333, 0.0, 0.4425], ["Si", 0.1667, 0.1667, 0.4425], ["Si", 0.3333, 0.5, 0.4425], ["Si", 0.5, 0.8333, 0.4425], ["Si", 0.5, 0.3333, 0.4425], ["Si", 0.6667, 0.6667, 0.4425], ["Si", 0.8333, 0.0, 0.4425], ["Si", 0.6667, 0.1667, 0.4425], ["Si", 0.8333, 0.5, 0.4425], ["Si", 0.0, 0.8333, 0.4425], ["Si", 0.0, 0.3333, 0.4425], ["C", 1.0, 0.5, 0.4286], ["C", 0.1667, 0.8333, 0.4286], ["C", 0.0, 0.0, 0.4286], ["C", 0.1667, 0.3333, 0.4286], ["C", 0.3333, 0.6667, 0.4286], ["C", 0.3333, 0.1667, 0.4286], ["C", 0.5, 0.5, 0.4286], ["C", 0.6667, 0.8333, 0.4286], ["C", 0.5, 1.0, 0.4286], ["C", 0.6667, 0.3333, 0.4286], ["C", 0.8333, 0.6667, 0.4286], ["C", 0.8333, 0.1667, 0.4286], ["Si", 1.0, 0.5, 0.3864], ["Si", 0.1667, 0.8333, 0.3864], ["Si", 0.0, 0.0, 0.3864], ["Si", 0.1667, 0.3333, 0.3864], ["Si", 0.3333, 0.6667, 0.3864], ["Si", 0.3333, 0.1667, 0.3864], ["Si", 0.5, 0.5, 0.3864], ["Si", 0.6667, 0.8333, 0.3864], ["Si", 0.5, 1.0, 0.3864], ["Si", 0.6667, 0.3333, 0.3864], ["Si", 0.8333, 0.6667, 0.3864], ["Si", 0.8333, 0.1667, 0.3864], ["C", 0.1667, 0.6667, 0.3724], ["C", 0.3333, 0.0, 0.3724], ["C", 0.1667, 0.1667, 0.3724], ["C", 0.3333, 0.5, 0.3724], ["C", 0.5, 0.8333, 0.3724], ["C", 0.5, 0.3333, 0.3724], ["C", 0.6667, 0.6667, 0.3724], ["C", 0.8333, 0.0, 0.3724], ["C", 0.6667, 0.1667, 0.3724], ["C", 0.8333, 0.5, 0.3724], ["C", 0.0, 0.8333, 0.3724], ["C", 0.0, 0.3333, 0.3724], ["H", 0.1667, 0.6667, 0.3485], ["H", 0.3333, 0.0, 0.3485], ["H", 0.1667, 0.1667, 0.3485], ["H", 0.3333, 0.5, 0.3485], ["H", 0.5, 0.8333, 0.3485], ["H", 0.5, 0.3333, 0.3485], ["H", 0.6667, 0.6667, 0.3485], ["H", 0.8333, 0.0, 0.3485], ["H", 0.6667, 0.1667, 0.3485], ["H", 0.8333, 0.5, 0.3485], ["H", 0.0, 0.8333, 0.3485], ["H", 0.0, 0.3333, 0.3485], ["Si", 0.0017, 0.4997, 0.9982], ["Si", 0.1693, 0.8337, 0.9994], ["Si", 0.0029, 0.0032, 0.9989], ["Si", 0.1665, 0.3347, 0.0096], ["Si", 0.3332, 0.6707, 0.9996], ["Si", 0.3421, 0.1668, 0.9999], ["Si", 0.5018, 0.5008, 0.9993], ["Si", 0.6661, 0.832, 0.9993], ["Si", 0.4998, 0.998, 0.0008], ["Si", 0.6674, 0.3316, 0.9995], ["Si", 0.837, 0.6703, 0.9978], ["Si", 0.8287, 0.1578, 0.9987], ["C", 0.1659, 0.6654, 0.0137], ["C", 0.3344, 0.9992, 0.0146], ["C", 0.1722, 0.1692, 0.0139], ["C", 0.3348, 0.5031, 0.0138], ["C", 0.5005, 0.8327, 0.0144], ["C", 0.5031, 0.3359, 0.0141], ["C", 0.6677, 0.6662, 0.0132], ["C", 0.8344, 0.9975, 0.0139], ["C", 0.6674, 0.1657, 0.0139], ["C", 0.8352, 0.5004, 0.0124], ["C", 0.003, 0.8359, 0.0131], ["C", 0.9962, 0.3298, 0.0134], ["Si", 0.1662, 0.667, 0.0557], ["Si", 0.3337, 0.9997, 0.0561], ["Si", 0.1677, 0.1662, 0.0569], ["Si", 0.3346, 0.5015, 0.0569], ["Si", 0.5, 0.8336, 0.056], ["Si", 0.5014, 0.334, 0.0559], ["Si", 0.6675, 0.6665, 0.0554], ["Si", 0.8327, 0.9985, 0.0556], ["Si", 0.6665, 0.166, 0.0558], ["Si", 0.8337, 0.5006, 0.0551], ["Si", 0.9998, 0.8332, 0.0553], ["Si", 0.9978, 0.3324, 0.0567], ["C", 0.1667, 0.5, 0.07], ["C", 0.3333, 0.8333, 0.07], ["C", 0.1667, 1.0, 0.07], ["C", 0.3333, 0.3333, 0.07], ["C", 0.5, 0.6667, 0.07], ["C", 0.5, 0.1667, 0.07], ["C", 0.6667, 0.5, 0.07], ["C", 0.8333, 0.8333, 0.07], ["C", 0.6667, 1.0, 0.07], ["C", 0.8333, 0.3333, 0.07], ["C", 0.0, 0.6667, 0.07], ["C", 0.0, 0.1667, 0.07], ["Si", 0.1667, 0.5, 0.1123], ["Si", 0.3333, 0.8333, 0.1123], ["Si", 0.1667, 1.0, 0.1123], ["Si", 0.3333, 0.3333, 0.1123], ["Si", 0.5, 0.6667, 0.1123], ["Si", 0.5, 0.1667, 0.1123], ["Si", 0.6667, 0.5, 0.1123], ["Si", 0.8333, 0.8333, 0.1123], ["Si", 0.6667, 1.0, 0.1123], ["Si", 0.8333, 0.3333, 0.1123], ["Si", 0.0, 0.6667, 0.1123], ["Si", 0.0, 0.1667, 0.1123], ["C", 0.1667, 0.6667, 0.1263], ["C", 0.3333, 0.0, 0.1263], ["C", 0.1667, 0.1667, 0.1263], ["C", 0.3333, 0.5, 0.1263], ["C", 0.5, 0.8333, 0.1263], ["C", 0.5, 0.3333, 0.1263], ["C", 0.6667, 0.6667, 0.1263], ["C", 0.8333, 0.0, 0.1263], ["C", 0.6667, 0.1667, 0.1263], ["C", 0.8333, 0.5, 0.1263], ["C", 0.0, 0.8333, 0.1263], ["C", 0.0, 0.3333, 0.1263], ["Si", 0.1667, 0.6667, 0.1684], ["Si", 0.3333, 0.0, 0.1684], ["Si", 0.1667, 0.1667, 0.1684], ["Si", 0.3333, 0.5, 0.1684], ["Si", 0.5, 0.8333, 0.1684], ["Si", 0.5, 0.3333, 0.1684], ["Si", 0.6667, 0.6667, 0.1684], ["Si", 0.8333, 0.0, 0.1684], ["Si", 0.6667, 0.1667, 0.1684], ["Si", 0.8333, 0.5, 0.1684], ["Si", 0.0, 0.8333, 0.1684], ["Si", 0.0, 0.3333, 0.1684], ["C", 1.0, 0.5, 0.1823], ["C", 0.1667, 0.8333, 0.1823], ["C", 0.0, 0.0, 0.1823], ["C", 0.1667, 0.3333, 0.1823], ["C", 0.3333, 0.6667, 0.1823], ["C", 0.3333, 0.1667, 0.1823], ["C", 0.5, 0.5, 0.1823], ["C", 0.6667, 0.8333, 0.1823], ["C", 0.5, 1.0, 0.1823], ["C", 0.6667, 0.3333, 0.1823], ["C", 0.8333, 0.6667, 0.1823], ["C", 0.8333, 0.1667, 0.1823], ["Si", 1.0, 0.5, 0.2245], ["Si", 0.1667, 0.8333, 0.2245], ["Si", 0.0, 0.0, 0.2245], ["Si", 0.1667, 0.3333, 0.2245], ["Si", 0.3333, 0.6667, 0.2245], ["Si", 0.3333, 0.1667, 0.2245], ["Si", 0.5, 0.5, 0.2245], ["Si", 0.6667, 0.8333, 0.2245], ["Si", 0.5, 1.0, 0.2245], ["Si", 0.6667, 0.3333, 0.2245], ["Si", 0.8333, 0.6667, 0.2245], ["Si", 0.8333, 0.1667, 0.2245], ["C", 0.1667, 0.6667, 0.2386], ["C", 0.3333, 0.0, 0.2386], ["C", 0.1667, 0.1667, 0.2386], ["C", 0.3333, 0.5, 0.2386], ["C", 0.5, 0.8333, 0.2386], ["C", 0.5, 0.3333, 0.2386], ["C", 0.6667, 0.6667, 0.2386], ["C", 0.8333, 0.0, 0.2386], ["C", 0.6667, 0.1667, 0.2386], ["C", 0.8333, 0.5, 0.2386], ["C", 0.0, 0.8333, 0.2386], ["C", 0.0, 0.3333, 0.2386], ["H", 0.1667, 0.6667, 0.2624], ["H", 0.3333, 0.0, 0.2624], ["H", 0.1667, 0.1667, 0.2624], ["H", 0.3333, 0.5, 0.2624], ["H", 0.5, 0.8333, 0.2624], ["H", 0.5, 0.3333, 0.2624], ["H", 0.6667, 0.6667, 0.2624], ["H", 0.8333, 0.0, 0.2624], ["H", 0.6667, 0.1667, 0.2624], ["H", 0.8333, 0.5, 0.2624], ["H", 0.0, 0.8333, 0.2624], ["H", 0.0, 0.3333, 0.2624], ["O", 0.3293, 0.6822, 0.6478], ["Ti", 0.0785, 0.9597, 0.8409], ["O", 0.4759, 0.9791, 0.6477], ["Ti", 0.0889, 0.5073, 0.8021], ["O", 0.8239, 0.8374, 0.6923], ["Ti", 0.3622, 0.1568, 0.6873], ["O", 0.4868, 0.8184, 0.9184], ["O", 0.1485, 0.9289, 0.8059], ["O", 0.6526, 0.3173, 0.9631], ["O", 0.5997, 0.6385, 0.9077], ["O", 0.3672, 0.2754, 0.858], ["O", 0.1484, 0.3454, 0.6487], ["Ti", 0.224, 0.2155, 0.7483], ["O", 0.8991, 0.7932, 0.7755], ["O", 0.337, 0.1761, 0.6478], ["O", 0.7963, 0.0194, 0.795], ["Ti", 0.8409, 0.3795, 0.7625], ["Ti", 0.6685, 0.6687, 0.6733], ["O", 0.6345, 0.2452, 0.7518], ["O", 0.2948, 0.2627, 0.7102], ["O", 0.1804, 0.8328, 0.9632], ["O", 0.2671, 0.9653, 0.6924], ["O", 0.0305, 0.0311, 0.9637], ["O", 0.7908, 0.5105, 0.7686], ["O", 0.9591, 0.1534, 0.6952], ["Ti", 0.6477, 0.0015, 0.8198], ["O", 0.1802, 0.695, 0.9115], ["O", 0.0612, 0.633, 0.8208], ["Ca", 0.1748, 0.3292, 0.8754], ["O", 0.3363, 0.6759, 0.9633], ["O", 0.5122, 0.5252, 0.6481], ["O", 0.8212, 0.3264, 0.6958], ["O", 0.301, 0.1016, 0.7583], ["O", 0.3225, 0.7428, 0.7061], ["Ti", 0.3279, 0.8398, 0.6693], ["Ca", 0.6771, 0.5041, 0.9313], ["O", 0.6878, 0.4212, 0.8463], ["O", 0.9082, 0.8108, 0.8503], ["O", 0.8335, 0.6588, 0.6476], ["Ti", 0.1275, 0.6349, 0.7235], ["O", 0.0511, 0.5075, 0.7578], ["Ca", 0.7028, 0.8095, 0.8733], ["Ti", 0.0221, 0.51, 0.9209], ["O", 0.0508, 0.2054, 0.7797], ["O", 0.3037, 0.472, 0.9169], ["O", 0.9705, 0.4725, 0.6479], ["O", 0.5008, 0.2725, 0.9088], ["Ti", 0.6593, 0.1421, 0.7162], ["O", 0.0061, 0.3654, 0.8985], ["Ti", 0.5525, 0.8342, 0.7276], ["Ti", 0.4769, 0.1235, 0.7736], ["Ti", 0.0823, 0.8984, 0.7664], ["O", 0.9956, 0.6286, 0.6985], ["O", 0.0459, 0.033, 0.7423], ["Ti", 0.8106, 0.4728, 0.6747], ["O", 0.0093, 0.4853, 0.9625], ["O", 0.8441, 0.6803, 0.9619], ["O", 0.68, 0.831, 0.6465], ["Ca", 0.7811, 0.303, 0.8786], ["O", 0.8676, 0.5121, 0.9077], ["O", 0.3532, 0.1697, 0.964], ["O", 0.1167, 0.4566, 0.702], ["O", 0.4861, 0.5018, 0.9629], ["Ca", 0.2216, 0.259, 0.9446], ["O", 0.5381, 0.1921, 0.6975], ["O", 0.3255, 0.3905, 0.7684], ["O", 0.555, 0.8455, 0.841], ["O", 0.0953, 0.3799, 0.8311], ["O", 0.5046, 0.6867, 0.7584], ["Ti", 0.4603, 0.626, 0.9317], ["O", 0.6768, 0.3556, 0.647], ["Ti", 0.9626, 0.1966, 0.8173], ["O", 0.8184, 0.1377, 0.963], ["O", 0.6554, 0.8312, 0.9632], ["Ca", 0.2959, 0.8232, 0.83], ["Ca", 0.0183, 0.8656, 0.9337], ["O", 0.8381, 0.1555, 0.647], ["Ti", 0.416, 0.5621, 0.7878], ["O", 0.4937, 0.2536, 0.8006], ["Ca", 0.7219, 0.6595, 0.742], ["Ti", 0.9935, 0.3243, 0.6763], ["Ti", 0.6958, 0.9898, 0.9352], ["Ca", 0.3295, 0.5097, 0.6811], ["O", 0.2935, 0.6214, 0.8022], ["O", 0.1388, 0.7873, 0.7468], ["O", 0.7055, 0.5393, 0.6962], ["Ti", 0.3267, 0.1294, 0.8882], ["O", 0.7873, 0.144, 0.8431], ["O", 0.0438, 0.1142, 0.8408], ["O", 0.5471, 0.6768, 0.701], ["O", 0.7361, 0.8932, 0.7414], ["O", 0.4945, 0.9935, 0.9641], ["O", 0.1721, 0.8173, 0.6457], ["Ca", 0.8422, 0.6242, 0.8154], ["Ti", 0.5217, 0.1589, 0.9371], ["O", 0.6561, 0.9846, 0.6958], ["O", 0.3514, 0.9986, 0.9163], ["Ti", 0.3247, 0.8234, 0.9346], ["O", 0.8845, 0.34, 0.7987], ["O", 0.1751, 0.1304, 0.9032], ["Ti", 0.8844, 0.0645, 0.7565], ["O", 0.5188, 0.978, 0.7419], ["O", 0.2332, 0.9675, 0.8619], ["O", 0.8297, 0.19, 0.7433], ["O", 0.489, 0.0061, 0.8034], ["Ca", 0.0276, 0.8456, 0.6786], ["O", 0.8042, 0.9682, 0.91], ["Ti", 0.8322, 0.9985, 0.6733], ["O", 0.6517, 0.1303, 0.9159], ["O", 0.9841, 0.9961, 0.6476], ["O", 0.5413, 0.5453, 0.8145], ["Ti", 0.5184, 0.3732, 0.8317]]}, "definitions": "The barrier for holes is the channel's valence edge less the insulator's, and that for electrons is the insulator's conduction edge less the channel's. By our own rule, the glass's valence edge passes over one filled level for every 20 anions, which in oxides usually puts it 0.2 to 0.7 eV under the highest, and with nitrogen can put it further. Its conduction edge passes over up to as many empty levels that are spread over fewer than ten atoms.", "run_times": ["r²SCAN and HSE06 on the channel's crystal (8 atoms): 8 s on 16 vCPUs (Intel Xeon).", "melt, quench and vibrations of the glass with PET-MAD, 6 runs (108 atoms): 1,785 to 2,761 s each on 4 vCPUs (AMD EPYC).", "r²SCAN relaxation of the glass in the DFT code, 6 runs (108 atoms): 298 to 961 s each on 16 vCPUs (Intel Xeon).", "levels of the glass in the DFT code, once with HSE06 and twice with dielectric-dependent PBE0, 6 runs (108 atoms): 415 to 753 s each on 16 vCPUs (Intel Xeon).", "melt and quench of the insulator on the channel with PET-MAD, 10 runs (280 atoms): 1,020 to 1,749 s each on 16 vCPUs (AMD EPYC, Intel Xeon).", "r²SCAN relaxation of the stack in the DFT code, 10 runs (376 atoms): 242 to 512 s each on 16 vCPUs (Intel Xeon)."]}